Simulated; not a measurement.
{"material": "Bi₂Te₃ on GeI₂", "family": "stacked monolayers of unlike semiconductors", "design": {"first": "GeI2", "second": "Bi2Te3"}, "what": "The band offsets of one monolayer on another. The barrier for an electron is the second sheet's conduction edge less the first's, and for a hole the first's valence edge less the second's. Where a sheet's two faces are of different elements, the one named last faces the other sheet. A polar sheet's free structure may be given either way up. No sheet's stability was tested. Structures are Cartesian, in Å.", "method": "The programs are VASP 6.6.1 (our patched build r9) and our DFT code, both without spin polarisation. Each free sheet is relaxed in r²SCAN+rVV10 in VASP, within its structure type, after a rough relaxation in PBEsol. Its band edges against the vacuum are from HSE06 in VASP, plus a shift by spin–orbit coupling. Its r²SCAN edges, which are given for comparison, are also VASP's, without the coupling. For GeI₂, the spin–orbit shift is from r²SCAN in VASP. For Bi₂Te₃, the spin–orbit shift is the difference between HSE06's bands with and without the coupling, in our DFT code. That sheet's bands are then interpolated onto a finer k-mesh, with the help of r²SCAN's bands with the coupling, also from our DFT code. A slightly strained common cell gives the spacing, the binding and the dipole that joining makes, which is added to the offsets. The stack is relaxed in r²SCAN+rVV10 in VASP, with no dipole correction. Its binding and dipole are from single points in r²SCAN+rVV10 in our DFT code, with a dipole correction and without spin–orbit coupling. The common cell stands for a twisted or incommensurate stack, on which the spacing and binding depend. The sheets' mixing of states and screening of each other are left out, as are excitons, and an alloy is one ordered cell. The check against measurements used only VASP, with spin–orbit shifts from r²SCAN, so the steps in our DFT code are untested against measurement.", "check_against_measurements": {"summary": "No barrier for electrons was scored against a measurement in this family. Five between dichalcogenides of Mo, W or Pt were missed by 0.07 eV on average (Baranowski 2017, Li 2021, Catanzaro 2023, Zhao 2024, Zhang 2025). The one that was found for another sheet, from MoS₂ into BN, is converted from two measurements for holes that disagree (Xing 2020, Huberich 2026), and the calculation is 1.3 eV under their mean. The barrier for holes failed its check, mostly through doubtful measurements that it missed by up to 2.8 eV, as from WSe₂ into SnS₂ (Zribi 2019). It was 0.4 to 0.5 eV too small into BN from three dichalcogenides (Ulstrup 2019, Sushko 2020, Magorrian 2022), and 0.4 too large from MoSe₂ into PbI₂ (Xiao 2020). From WS₂ into GaS it is 0.97 eV, against 0.58 for stoichiometric GaS and 0.92 for a sulphur-poor film (Lu 2021). The least change below is a guess from those misses. No binding energy was checked.", "properties": {"barrier for electrons": {"bar": "unchecked", "least_change_taken_as_resolved": "0.6 eV"}}, "failed": {"barrier for holes": "an error in a change of 1.12 eV, against a bar of 0.35 and 1.07 for predicting no change, mostly through three doubtful measurements among nine"}}, "first": {"name": "GeI2", "formula": "GeI2", "structure_type": "octahedra, like CdI₂", "edges_against_the_facing_vacuum_eV": {"r2SCAN": {"valence": -6.037, "conduction": -3.591}, "HSE06": {"valence": -6.323, "conduction": -3.517}, "HSE06_with_spin_orbit_shift": {"valence": -6.225, "conduction": -3.56}}, "edges_in_this_cell's_zone": ["0.31 Å⁻¹ from Γ", "Γ"], "gap_eV": 2.665, "least_direct_gap_eV": 3.06, "vacuum_rise_from_far_to_facing_side_eV": -0.0, "before_relaxing": {"symbols": ["I", "Ge", "I"], "cell": [[3.7037, 0.0, 0.0], [-1.85185, 3.207498, 0.0], [0.0, 0.0, 16.922763]], "positions": [[-0.0, 2.138332, 7.0], [0.0, 0.0, 8.461381], [1.85185, 1.069166, 9.922763]]}, "relaxed": {"symbols": ["I", "Ge", "I"], "cell": [[4.22701, 0.0, 0.0], [-2.113505, 3.660698, 0.0], [0.0, 0.0, 17.496438]], "positions": [[-0.0, 2.440465, 7.0], [-0.0, 0.0, 8.748219], [2.113505, 1.220233, 10.496438]]}}, "second": {"name": "Bi2Te3", "formula": "Bi2Te3", "structure_type": "five planes, like Bi₂Te₃", "edges_against_the_facing_vacuum_eV": {"r2SCAN": {"valence": -5.629, "conduction": -4.309}, "HSE06": {"valence": -5.79, "conduction": -4.307}, "HSE06_with_spin_orbit_shift": {"valence": -5.586, "conduction": -5.146}}, "edges_in_this_cell's_zone": ["0.28 Å⁻¹ from Γ", "Γ"], "gap_eV": 0.439, "least_direct_gap_eV": 0.609, "vacuum_rise_from_far_to_facing_side_eV": -0.0, "before_relaxing": {"symbols": ["Te", "Bi", "Te", "Bi", "Te"], "cell": [[4.5, 0.0, 0.0], [-2.25, 3.897114, 0.0], [0.0, 0.0, 20.0]], "positions": [[0.0, 0.0, 7.0], [0.0, 2.598076, 8.5], [2.25, 1.299038, 10.0], [0.0, 0.0, 11.5], [0.0, 2.598076, 13.0]]}, "relaxed": {"symbols": ["Te", "Bi", "Te", "Bi", "Te"], "cell": [[4.37051, 0.0, 0.0], [-2.185255, 3.784972, 0.0], [0.0, 0.0, 21.554565]], "positions": [[0.0, 0.0, 7.0], [-0.0, 2.523315, 8.7212], [2.185255, 1.261657, 10.777283], [-0.0, 0.0, 12.833365], [0.0, 2.523315, 14.554565]]}}, "alignment": "type I, with both carriers lowest in Bi₂Te₃", "barriers_from_first_into_second_eV": {"electron": -1.521, "hole": -0.704}, "stack": {"principal_strains": [[0.0171, 0.0171], [-0.0163, -0.0163]], "spacing_A": 3.71, "rigid_binding_meV_per_A2": 11.36, "rise_of_second_sheet_by_the_dipole_eV": 0.065, "before_relaxing": {"symbols": ["I", "Ge", "I", "I", "Ge", "I", "I", "Ge", "I", "I", "Ge", "I", "I", "Ge", "I", "I", "Ge", "I", "I", "Ge", "I", "Te", "Bi", "Te", "Bi", "Te", "Te", "Bi", "Te", "Bi", "Te", "Te", "Bi", "Te", "Bi", "Te", "Te", "Bi", "Te", "Bi", "Te", "Te", "Bi", "Te", "Bi", "Te", "Te", "Bi", "Te", "Bi", "Te", "Te", "Bi", "Te", "Bi", "Te"], "cell": [[11.375034, 0.0, 0.0], [-5.687516, 9.851068, 0.0], [0.0, 0.0, 28.678003]], "positions": [[4.875015, 0.938197, 7.0], [7.312522, 1.407295, 8.748219], [5.687517, 3.283689, 10.496438], [4.062513, 5.160083, 7.0], [6.50002, 5.629181, 8.748219], [4.875015, 7.505575, 10.496438], [0.812503, 2.345492, 7.0], [3.25001, 2.814591, 8.748219], [1.625005, 4.690985, 10.496438], [3.250011, 9.381969, 7.0], [0.0, 0.0, 8.748219], [9.750029, 1.876394, 10.496438], [1e-06, 6.567378, 7.0], [2.437508, 7.036477, 8.748219], [0.812503, 8.912871, 10.496438], [8.125025, 3.752788, 7.0], [-0.812502, 4.221886, 8.748219], [-2.437507, 6.09828, 10.496438], [-4.062511, 7.974674, 7.0], [-1.625004, 8.443772, 8.748219], [2.437507, 0.469098, 10.496438], [1.935005, 8.613772, 21.678003], [2.747508, 6.26828, 19.956803], [0.31, 6.737379, 17.90072], [1.935005, 8.613772, 15.844638], [2.747508, 6.26828, 14.123438], [5.185015, 5.799181, 21.678003], [5.997517, 3.453689, 19.956803], [3.56001, 3.922788, 17.90072], [5.185015, 5.799181, 15.844638], [5.997517, 3.453689, 14.123438], [8.435024, 2.984591, 21.678003], [9.247527, 0.639098, 19.956803], [6.810019, 1.108197, 17.90072], [8.435024, 2.984591, 15.844638], [9.247527, 0.639098, 14.123438], [-2.127507, 7.206477, 21.678003], [-1.315004, 4.860984, 19.956803], [7.622522, 5.330083, 17.90072], [-2.127507, 7.206477, 15.844638], [-1.315004, 4.860984, 14.123438], [1.122503, 4.391886, 21.678003], [1.935005, 2.046394, 19.956803], [-0.502502, 2.515493, 17.90072], [1.122503, 4.391886, 15.844638], [1.935005, 2.046394, 14.123438], [4.372512, 1.577295, 21.678003], [-0.502502, 9.08287, 19.956803], [-2.940009, 9.551969, 17.90072], [4.372512, 1.577295, 15.844638], [-0.502502, 9.08287, 14.123438], [0.31, 0.17, 21.678003], [6.81002, 7.675575, 19.956803], [4.372512, 8.144674, 17.90072], [0.31, 0.17, 15.844638], [6.81002, 7.675575, 14.123438]]}, "relaxed": {"symbols": ["I", "Ge", "I", "I", "Ge", "I", "I", "Ge", "I", "I", "Ge", "I", "I", "Ge", "I", "I", "Ge", "I", "I", "Ge", "I", "Te", "Bi", "Te", "Bi", "Te", "Te", "Bi", "Te", "Bi", "Te", "Te", "Bi", "Te", "Bi", "Te", "Te", "Bi", "Te", "Bi", "Te", "Te", "Bi", "Te", "Bi", "Te", "Te", "Bi", "Te", "Bi", "Te", "Te", "Bi", "Te", "Bi", "Te"], "cell": [[11.375034, 0.0, 0.0], [-5.687516, 9.851068, 0.0], [0.0, 0.0, 28.797248]], "positions": [[4.877664, 0.938025, 7.000592], [7.311357, 1.405549, 8.700674], [5.675595, 3.276867, 10.380383], [4.062636, 5.154357, 7.0], [6.50102, 5.63149, 8.705988], [4.863999, 7.505798, 10.443519], [0.805979, 2.343136, 7.001957], [3.251484, 2.817865, 8.70621], [1.618316, 4.682626, 10.442698], [3.254208, 9.380526, 7.002332], [0.001724, -0.000726, 8.714196], [9.758548, 1.900646, 10.423379], [0.001996, 6.57035, 7.000221], [2.437305, 7.040521, 8.715312], [0.836649, 8.910179, 10.421769], [8.122077, 3.75644, 7.000237], [-0.808442, 4.216752, 8.714686], [-2.448273, 6.108612, 10.435131], [-4.061795, 7.97772, 7.003999], [-1.631796, 8.441668, 8.712357], [2.446037, 0.452201, 10.436812], [1.934058, 8.614261, 21.796099], [2.745408, 6.266128, 20.046934], [0.307746, 6.737363, 17.974319], [1.935401, 8.610521, 15.884217], [2.749195, 6.273018, 14.123873], [5.186114, 5.800006, 21.796311], [5.995247, 3.453296, 20.04685], [3.562316, 3.925893, 17.968648], [5.182884, 5.810805, 15.890065], [6.006548, 3.457632, 14.17391], [8.435118, 2.982799, 21.795893], [9.24767, 0.641215, 20.050125], [6.807918, 1.108276, 17.966582], [8.443324, 2.98233, 15.895782], [9.2381, 0.622134, 14.138114], [-2.127963, 7.2059, 21.796361], [-1.313131, 4.862112, 20.046542], [7.622462, 5.327173, 17.9667], [-2.130744, 7.204993, 15.882101], [-1.306165, 4.852166, 14.128715], [1.123592, 4.39204, 21.796872], [1.935724, 2.047877, 20.04873], [-0.497609, 2.513745, 17.967633], [1.122594, 4.393452, 15.878491], [1.930734, 2.060445, 14.129464], [4.371907, 1.578515, 21.797248], [-0.500726, 9.0817, 20.048352], [-2.942056, 9.549528, 17.963411], [4.366313, 1.5729, 15.895872], [-0.518101, 9.085125, 14.139491], [0.310309, 0.17026, 21.796392], [6.809967, 7.675018, 20.051568], [4.371413, 8.148362, 17.964111], [0.311559, 0.167887, 15.881169], [6.819564, 7.675965, 14.122071]]}}, "run_times": ["HSE06 bands of a free sheet in our DFT code, on 12×12 k-points (5 atoms): 51 s on 16 vCPUs (AMD EPYC).", "HSE06 bands of a free sheet with spin–orbit coupling in our DFT code, on 12×12 k-points (5 atoms): 3,155 s on 16 vCPUs (Intel Xeon).", "r²SCAN bands of a free sheet with spin–orbit coupling in our DFT code, on 24×24 k-points (5 atoms): 75 s on 16 vCPUs (Intel Xeon).", "single point in r²SCAN+rVV10, in our DFT code, 3 runs (21 to 56 atoms): 45 to 77 s each on 8 vCPUs (AMD EPYC, Intel Xeon)."]}